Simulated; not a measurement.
{"formula": "HfAlB4", "space_group": "P6/mmm", "property": "optical response and colour of a metal", "method": {"name": "r²SCAN", "program": "dft", "known_error": "In our tests on 21 metals, its reflectance near 633 nm missed the measured one by 4 percentage points in the median, but by 19 to 28 in copper, TiN and AuAl₂, and in an earlier test by 38 in VN."}, "notes": ["The spectrum is that of independent particles, without local fields or spin–orbit coupling. The free electrons' damping isn't calculated, but taken as 0.1 eV. The transitions between bands are smeared by 0.1 eV, and their lifetimes, which would smooth peaks and dips, are left out.", "A reflectance is a flat surface's at normal incidence, and the colour is that of its mirror reflection in daylight. They and ε are means over polarisations. The film is free-standing and has that mean ε, and the sunlight is AM1.5G. The sphere is far smaller than the wavelength, and a value for a range is a mean over photon energy. The dip is the lowest clear local minimum from 390 to 750 nm, and its place is only rough.", "The lowest plasmon is taken as the first energy at which ε₁ rises through zero with an ε₂ under 2, or under 5 if that zero is sharp."], "structure": {"cell": {"a": 3.042, "c": 6.893}, "sites": [["Hf", "1a", 0, 0, 0], ["Al", "1b", 0, 0, 0.5], ["B", "4h", "1/3", "2/3", 0.2654]], "relaxed_in": "r²SCAN", "starting_structure": "a calculated one from the Open Quantum Materials Database"}, "values": {"unscreened_plasma_energy_of_free_electrons_eV": 5.69, "least_unscreened_plasma_energy_over_polarisations_eV": 5.62, "polarisation_of_plasmon_and_onset": "none, as they are those of the mean ε", "lowest_plasmon_eV": null, "interband_onset_eV": null, "reflectance_percent": {"450 nm": 40, "550 nm": 41, "633 nm": 46, "650 nm": 47}, "permittivity_at_633_nm": {"ε1": 2.0, "ε2": 12}, "dip_in_reflectance": {"wavelength_nm": 420, "reflectance_percent": 38}, "interband_ε2": {"0.5 eV": 7.9, "0.75 eV": 9.0, "1 eV": 11, "1.25 eV": 14, "1.5 eV": 18, "2 eV": 11, "3 eV": 9.8, "5 eV": 9.8}, "colour_CIELAB": {"L*": 71, "a*": 3, "b*": 3, "C*": 4}, "sunlight_absorbed_by_an_opaque_piece_percent": 48, "daylight_through_a_10_nm_film_percent": 36, "width_of_hyperbolic_range_eV": 0.0, "absorption_of_a_small_sphere_in_water_um2_per_um3": {"400 to 700 nm": 15, "700 to 1350 nm": 8.0}, "mean_interband_ε2_from_800_to_2500_nm": 12}, "ground_state": {"method": "r²SCAN", "program": "dft", "energy_above_hull_meV_per_atom": 91, "magnetic_order": "none"}, "notes_on_the_results": {"notes": ["The free electrons' plasma energy is 5.69 eV (5.6 across c and 5.8 along c). The mean ε₁ first rises through zero at 1.21 eV, but with an ε₂ of 15 that is too damped to count as a plasmon. The mean ε has no plasmon up to 21 eV.", "Up to 8 eV, the mean ε₂ of the transitions between bands has 5 peaks, of which the lowest in energy and the most prominent are 19 at 1.5 eV, 15 at 2.6 eV, 14 at 3.5 eV and 13 at 7.4 eV. It is already over 1 at 0.3 eV, the lowest energy that is looked at, so no onset is given.", "At 633 nm, by axis, ε is −2.1 + 13i across c and 10 + 11i along c. Depending on the polarisation, it reflects 50% across c and 38% along c, a contrast of 12 points.", "Between 0.5 and 5 eV, a small sphere of it in water absorbs with its most prominent peak at 1.14 eV, where its cross-section for each volume is 8.8 μm² per μm³ and ε is −2.9 + 9.9i for the polarisation that absorbs most. By 5 eV that cross-section has risen further, to 37. The sphere's plasmon needs ε₁ near −3.5 and a small ε₂.", "From 1.50 eV to 2.13 eV, ε₁ is negative for one polarisation and positive for another, and that is the widest of several such stretches. But to count as hyperbolic it has to be larger in size than ε₂ in both, and no such range is 0.05 eV wide. Within that stretch it comes nearest at 1.84 eV, where ε is −3.1 + 15i across c and 8.6 + 10i along c."]}, "run_times": {"this_property": ["r²SCAN single point with independent-particle optics (6 atoms, 1,372 k-points, 46 bands, k·p interpolation between the k-points): 39 s on 4 vCPUs (Intel Xeon)."]}}